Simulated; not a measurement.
{"formula": "Sr2SiSe4", "space_group": "Ama2", "property": "electric field gradients and quadrupole couplings", "method": {"name": "r²SCAN+rVV10", "program": "dft", "known_error": "In our tests on 74 crystals, 83 quadrupole couplings of various elements lay typically 10% from the measured ones, and within 25% four times in five, though small ones can be far off."}, "notes": ["The gradients are for atoms at rest. Vzz is the tensor's principal value of largest size. A coupling is the size of eQVzz/h, for the isotope's tabulated quadrupole moment Q (Stone, IAEA, INDC(NDS)-0833, 2021). A site's number counts its element's sites in the structure's order.", "The remaining notes are on the crystal's structure and ground state.", "The gap in r²SCAN+rVV10 is typically 20 to 30% too narrow, by our tests."], "caution": "Some of these results are doubtful; see the notes after them.", "structure": {"cell": {"a": 10.167, "b": 10.503, "c": 7.4}, "sites": [["Sr", "4a", 0, 0, 0], ["Sr", "4b", 0.25, 0.1908, 0.4417], ["Si", "4b", 0.25, 0.2733, 0.9589], ["Se", "4b", 0.25, 0.0815, 0.8123], ["Se", "4b", 0.25, 0.4267, 0.7387], ["Se", "8c", 0.0653, 0.2844, 0.1328]], "relaxed_in": "r²SCAN+rVV10", "starting_structure": "a calculated one, made by putting other elements into a structure from the Materials Project or the Crystallography Open Database and relaxing it with the learned potential PET-OMat"}, "values": {"sites": {"Sr1": {"Vzz_1e21_V_per_m2": -6.04, "asymmetry": 0.01, "Vzz_axis": "at 28° to its shortest bond (to Se)", "isotope": "87Sr", "quadrupole_coupling_size_MHz": 44.5, "highest_NQR_line_MHz": 7.42}, "Sr2": {"Vzz_1e21_V_per_m2": -6.83, "asymmetry": 0.03, "Vzz_axis": "towards a neighbouring Se", "isotope": "87Sr", "quadrupole_coupling_size_MHz": 50.4, "highest_NQR_line_MHz": 8.4}, "Si": {"Vzz_1e21_V_per_m2": 0.53, "asymmetry": 0.94}, "Se1": {"Vzz_1e21_V_per_m2": 28.2, "asymmetry": 0.07}, "Se2": {"Vzz_1e21_V_per_m2": 24.4, "asymmetry": 0.24}, "Se3": {"Vzz_1e21_V_per_m2": 26.6, "asymmetry": 0.13}}}, "ground_state": {"method": "r²SCAN+rVV10", "program": "dft", "energy_above_hull_meV_per_atom": 10, "magnetic_order": "none"}, "notes_on_the_results": {"notes": ["Where the asymmetry is near 1, Vzz's sign and axis say little.", "The remaining notes are on the crystal's structure and ground state.", "The crystal lies 10 meV per atom above another structure of this formula, one from our own calculations in space group P2_1."]}, "run_times": {"this_property": ["r²SCAN+rVV10 single point with electric field gradients (14 atoms, 96 k-points): 43 s on 4 vCPUs (AMD EPYC)."]}}